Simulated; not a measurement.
{"step": "EtCpH* → (EtCp)* + H*", "abbreviations": {"EtCpH": "1-ethylcyclopentadiene, C7H10", "EtCp": "ethylcyclopentadienyl, C7H9"}, "face": "Co(0001)", "about": "Part of a network of reactions for the thermal atomic layer deposition of Co on itself. The slab was cut from the crystal at rev-vdW-DF2's lattice (a = 2.478, c = 4.003 Å), and is 6.0 Å thick, with its lowest 50% of atoms held. It's a magnet in rev-vdW-DF2, with up to 1.7 μB on an atom, and the learned potentials that proposed its structures take no spin. In rev-vdW-DF2's tests of this slab with Cl, CO and an adatom, a finer k-mesh than the energies' moved an energy of adsorption by up to 0.02 eV (1.2%), a wider cell (where the site was the same) by 0.01 eV (0.7%), and more held layers by 0.02 eV (0.9%), where the percentages are of those energies' mean size. r²SCAN+rVV10 makes the clean slab a stronger magnet than rev-vdW-DF2 does (1.80 μB an atom against 1.67), and can stand apart on it: counted from CH₄ and H₂, it puts a C atom 0.67 eV higher, against at most 0.13 on the pure metals without spin.", "method": "Plane-wave PAW DFT in our DFT code. rev-vdW-DF2 made the structures and vibrations, from starts that learned potentials proposed, and r²SCAN+rVV10, optB88-vdW and RPBE are single points on those structures. optB88-vdW is close kin to rev-vdW-DF2, so their agreement shows little, and RPBE has no dispersion, so it binds large fragments too weakly. A star marks what is adsorbed. Each fragment is alone in its cell on a clean face, where a film that grows is crowded and rough. Energies are electronic, with no zero-point energy unless they say so. The slab is Co64, with its lowest 32 atoms held, in a cell of 0.85 nm² by 25 Å, with a dipole correction. Its k-mesh is 2×2 shifted for structures and 3×3 shifted for energies, which are extrapolated from a Gaussian smearing of 0.2 eV. Each energy had a search for lower electronic states. rev-vdW-DF2's also tested for a magnet, and the other methods have spin only where it found one. Wavenumbers are with the slab held still, so by the reduced mass the stretch of a bond to one of its atoms is too low, by up to about half where that atom is much the lighter. Reactants and products are each at their lowest found, and apart, from runs that aren't among those timed here. Free molecules and solids were relaxed in rev-vdW-DF2 too, in cells and meshes of their own, and each method has one cutoff for them and the slab. Atoms count as bonded within 1.22 times the sum of their covalent radii plus 0.1 Å, and hollows of different stacking aren't told apart.", "search": "The learned potential PET-MAD began 18 scans and 40 guesses with the bonds half made, and refined the lowest, which it also tried at 24 other places. Another learned potential climbed from 32 copies of the lowest tops. DFT tried 3 of the lowest paths, and a lower one may exist. Moves between sites and conformers are taken to be faster than the step. One calculator jumped between all these structures, which is the likely cause of any warning on its trajectory's energy.", "known_errors": ["Against 15 barriers of small molecules on Ru, Rh, Ir and NiAl, derived from measurements (three are those of functionals that match molecular beams, one of them RPBE), the mean absolute error was 0.41 eV (46% of the mean size) in rev-vdW-DF2, 0.50 (55%) in r²SCAN+rVV10, 0.35 (39%) in optB88-vdW and 0.16 (18%) in RPBE. On average rev-vdW-DF2 put the 7 from the gas 0.56 eV (77%) too low, the 5 splittings on the surface 0.29 eV (31%) too low and the 3 recombinations 0.28 eV (22%) too high. In rev-vdW-DF2, 29 differences between them of over 0.2 eV (0.87 on average) were 58% off, and 86% had the right sign. So rev-vdW-DF2 missed our pass mark (0.2 eV and 25%, with differences under 50% off and 85% right in sign). RPBE met it. Trends between faces are barely tested. No measured case had a halogen, a precursor or a large ligand, or was on Mo or a silicide.", "A random 162 steps were searched again on PET-MAD alone, about three times as hard and from another seed. In rev-vdW-DF2 its top was over 0.1 eV lower (about 14% of a typical barrier) in 24, and that much higher in 11. Only 10 of the lower ones were converged saddles that lead to the products, and those were at most 0.5 eV lower.", "As a test of the program alone, VASP made r²SCAN+rVV10 single points on the same structures for 1099 steps of smaller fragments without spin. Its barriers differed from our DFT code's by a mean 0.004 eV (0.6% of their mean size), and by at most 0.03."], "outcome": "The top is a saddle that was converged on DFT's forces, with a negative curvature along its mode. DFT relaxations from its two sides gave the structures before and after it. Those could stop at 0.05 eV/Å, so either may be a shelf and no true minimum.", "top_above_the_reactants_eV": {"rev-vdW-DF2": 0.26, "r²SCAN+rVV10": 0.35, "optB88-vdW": 0.35, "RPBE": 0.27, "range": "0.09 eV, 29% of their mean size (0.09 eV without RPBE)"}, "top_above_the_free_molecule_eV": {"rev-vdW-DF2": -1.51, "r²SCAN+rVV10": -1.58, "optB88-vdW": -1.31, "RPBE": 0.42, "range": "2.00 eV, 166% of their mean size (0.27 eV without RPBE)", "signs": "differ, but only by RPBE's"}, "reaction_energy_eV": {"rev-vdW-DF2": -0.6, "r²SCAN+rVV10": -0.59, "optB88-vdW": -0.55, "RPBE": -0.6, "range": "0.05 eV, 9% of their mean size (0.05 eV without RPBE)", "signs": "agree"}, "rates": {"about": "By transition-state theory, at kT/h over the highest in free energy of the top and the two sides, with no tunnelling, diffusion or count of equivalent paths. Where two fragments meet, a constant is per site, and is to be multiplied by both coverages. The adsorbate's atoms vibrate harmonically on a rigid slab, with imaginary modes and those under 50 cm⁻¹ raised to that, which understates the entropy of what is loosely bound.", "°C": [200, 300, 400], "forward": {"rev-vdW-DF2_zero_point_change_to_the_top_eV": -0.12, "rev-vdW-DF2_prefactor_over_the_top_at_300_°C_per_s": "1.0e+13", "log10_rate_constant_per_s": {"rev-vdW-DF2": [11.5, 11.8, 12.1], "r²SCAN+rVV10": [10.6, 11.0, 11.4], "optB88-vdW": [10.6, 11.1, 11.4], "RPBE": [11.4, 11.7, 12.0], "range": [0.9, 0.8, 0.7], "range_without_RPBE": [0.9, 0.8, 0.7]}}, "backward": {"rev-vdW-DF2_zero_point_change_to_the_top_eV": -0.02, "rev-vdW-DF2_prefactor_over_the_top_at_300_°C_per_s": "4.9e+12", "log10_rate_constant_per_s": {"rev-vdW-DF2": [3.7, 5.3, 6.4], "r²SCAN+rVV10": [2.9, 4.6, 5.9], "optB88-vdW": [3.3, 4.9, 6.1], "RPBE": [3.6, 5.2, 6.3], "range": [0.8, 0.7, 0.5], "range_without_RPBE": [0.8, 0.7, 0.5]}}, "from_the_gas": {"about": "Of an ideal gas that is trapped at every collision, and then either leaves or takes this step, on 15 sites a nm².", "collisions_per_site_and_s_at_10_Pa": [8300.0, 7600.0, 7000.0], "log10_chance_per_collision": {"rev-vdW-DF2": [0.0, 0.0, 0.0], "r²SCAN+rVV10": [0.0, 0.0, 0.0], "optB88-vdW": [0.0, 0.0, 0.0], "RPBE": [-8.8, -8.1, -7.6], "range": [8.8, 8.1, 7.6], "range_without_RPBE": [0.0, 0.0, 0.0]}}}, "in_rev-vdW-DF2": {"apart": {"EtCpH*": "C to 1 Co (×3); C to 2 Co", "(EtCp)*": "C to 1 Co (×4); C to 2 Co", "H*": "H to 3 Co"}, "along_the_path": {"before": {"eV_against_the_top_on_the_structures_mesh": -0.22, "parting_C15–H17_Å": 1.13, "bonded": "C to 1 Co (×4)"}, "top": {"eV_against_the_top_on_the_structures_mesh": 0.0, "parting_C15–H17_Å": 1.42, "bonded": "C to 1 Co (×4); C to 2 Co; H to 1 Co"}, "after": {"eV_against_the_top_on_the_structures_mesh": -0.58, "parting_C15–H17_Å": 2.49, "bonded": "C to 1 Co (×4); C to 2 Co; H to 3 Co"}}, "at_the_top": {"bonds_to_the_slab_Å": {"C8–Co(s)": [2.08], "C9–Co(s)": [2.14], "C11–Co(s)": [1.99], "C13–Co(s)": [2.21, 2.27], "C15–Co(s)": [2.09], "H17–Co(s)": [1.6]}, "own_bonds_Å": {"C1–C5": 1.54, "C5–C8": 1.51, "C8–C9": 1.44, "C9–C11": 1.47, "C11–C13": 1.47, "C8–C15": 1.5, "C13–C15": 1.5}, "bader_charge_e": -0.53, "bader_charges_e": {"C1": 0.03, "C5": 0.06, "C8": -0.11, "C9": -0.16, "C11": -0.13, "C13": -0.2, "C15": -0.11}, "work_function_eV": {"clean": 5.21, "with_it": 3.91}, "d_band_centre_of_the_bonded_atoms_when_clean_eV": -1.39, "moment_of_the_cell_μB": {"clean": 106.89, "with_it": 104.79}, "largest_move_of_a_slab_atom_Å": 0.17, "wavenumbers_cm-1": "826i 66 84 98 115 129 200 209 287 327 349 457 568 578 623 695 720 756 766 792 839 890 924 927 946 1010 1014 1029 1071 1119 1175 1207 1235 1261 1288 1297 1351 1363 1414 1445 1449 1644 2892 2928 2941 2955 2987 3004 3011 3042 3057", "structure_Å": "C1 0.00 0.00 4.42; H2 -0.51 0.92 4.74; H3 -0.63 -0.85 4.73; H4 0.95 -0.07 4.97; C5 0.24 0.01 2.91; H6 0.90 0.86 2.64; H7 0.79 -0.91 2.61; C8 -1.05 0.10 2.12; C9 -1.83 1.30 2.04; H10 -1.49 2.26 2.45; C11 -3.26 0.96 1.96; H12 -4.02 1.57 2.46; C13 -3.36 -0.49 1.86; H14 -4.25 -1.01 2.26; C15 -2.00 -1.06 2.11; H16 -1.94 -1.77 2.96; H17 -1.47 -2.09 1.29; Co(s) -1.01 0.74 0.15; Co(s) -3.61 0.70 0.02; Co(s) -2.33 -1.47 0.09"}}, "notes": ["In RPBE the reactant lies above the free molecule at this structure, so that method's rates here mean little.", "No barrier was sought between the gas and its adsorbed state."], "run_times": ["a search for a fragment's poses with the learned potential PET-MAD (81 atoms): 493 s on 16 vCPUs (AMD EPYC).", "a search for a step's saddles with the learned potential PET-MAD (81 atoms): 797 s on 16 vCPUs (AMD EPYC).", "rev-vdW-DF2 search for a saddle and its ends in our DFT code, with the learned potential PET-MAD choosing the steps, 2 runs (81 atoms): 667 to 1,321 s each on 16 vCPUs (AMD EPYC).", "rev-vdW-DF2 relaxation of a slab in our DFT code (64 atoms): 82 s on 16 vCPUs (Intel Xeon).", "rev-vdW-DF2 single point on a slab in our DFT code, with a search for lower electronic states, 3 runs (64 to 81 atoms): 125 to 431 s each on 16 vCPUs (AMD EPYC, Intel Xeon).", "r²SCAN+rVV10 single point on a slab in our DFT code, with a search for lower electronic states, 2 runs (64 to 81 atoms): 301 to 372 s each on 16 vCPUs (AMD EPYC).", "optB88-vdW single point on a slab in our DFT code, with a search for lower electronic states, 2 runs (64 to 81 atoms): 136 to 294 s each on 16 vCPUs (AMD EPYC, Intel Xeon).", "RPBE single point on a slab in our DFT code, with a search for lower electronic states, 2 runs (64 to 81 atoms): 103 to 278 s each on 16 vCPUs (AMD EPYC, Intel Xeon).", "searches for saddles and their ends with a learned potential, and not DFT (81 atoms): 32 s on one shared H100.", "rev-vdW-DF2 force constants of an adsorbate by finite differences in our DFT code, 3 runs (81 atoms): 698 to 1,177 s each on 16 vCPUs (AMD EPYC)."]}